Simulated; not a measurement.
{"formula": "CaAg4In8", "space_group": "I4/mmm", "property": "relaxed structure and formation energy", "method": {"name": "r²SCAN", "program": "dft", "known_error": "On alloys and other crystals with few anions or none in our tests, it missed measured formation enthalpies by 0.05 eV per atom and volumes by 1.5% on average. Its competing phases and elements may have used any of our builds. Put on one zero, their energies agreed within 0.13 meV per atom in nine of ten, but about one magnetic run in fifty ended in another state."}, "notes": ["A learned potential took the relaxation's first steps, and DFT finished it. No distortion of lower symmetry was looked for, except any that an order of spins or orbitals brings, so the crystal may be unstable against one.", "The hull is built from a list of measured and predicted phases of these elements, in the same method. Most of those were relaxed by a learned potential and then loosely by DFT, which in a few left the potential's cell as it was.", "In our tests the cohesive energies of 22 transition metals missed by 0.4 eV per atom on average, and a compound carries its elements' errors in proportion.", "The states at the Fermi level are averaged over about 0.1 eV.", "A label such as In1 counts that element's sites, in the structure's order.", "The formation energy is relative to fcc Ca, fcc Ag and tetragonal In.", "Our list of phases has no other structure of this formula, so none was compared."], "structure": {"cell": {"a": 10.023, "c": 5.873}, "sites": [["Ca", "2a", 0, 0, 0], ["Ag", "8f", 0.25, 0.25, 0.25], ["In", "8i", 0.3452, 0, 0], ["In", "8j", 0.2848, 0.5, 0]], "relaxed_in": "r²SCAN", "before_relaxation": {"source": "a calculated one from the Alexandria database", "space_group": "I4/mmm", "cell": {"a": 10.215, "c": 5.845}, "sites": [["Ca", "2a", 0, 0, 0], ["Ag", "8f", 0.25, 0.25, 0.25], ["In", "8i", 0.3469, 0, 0], ["In", "8j", 0.2878, 0.5, 0]]}}, "values": {"formation_energy_eV_per_atom": -0.144, "energy_above_hull_meV_per_atom": 45, "cohesive_energy_eV_per_atom": 2.66, "band_gap_eV": 0.0, "states_at_fermi_level_per_eV_per_atom": 0.3, "unenhanced_sommerfeld_coefficient_mJ_per_K2_per_mol_of_atoms": 0.71, "density_g_per_cm3": 7.83, "volume_Å3_per_atom": 22.69, "magnetic_order": "none", "dimensions_of_bonding": 3, "is_polar": false, "nearest_neighbours_Å": {"Ag–In": 2.93, "Ca–In": 3.46}, "neighbours": {"Ca": "12 In (4 at 3.46 and 8 at 3.64 Å) and 8 Ag at 3.84 Å", "Ag": "8 In (4 at 2.93 and 4 at 3.06 Å), 2 Ag at 2.94 Å and 2 Ca at 3.84 Å [icosahedron]", "In1": "4 Ag at 3.06 Å, 9 In (5 at 3.10 to 3.25 and 4 at 3.67 Å) and 1 Ca at 3.46 Å", "In2": "4 Ag at 2.93 Å, 6 In (2 at 3.05, 2 at 3.21 and 2 at 3.25 Å) and 2 Ca at 3.64 Å [distorted icosahedron]"}, "lowest_mixture_of_other_formulas": [{"formula": "AgIn2", "space_group": "Fm-3m", "share_of_atoms": 0.577, "formation_energy_eV_per_atom": -0.066, "structure_is_by_analogy": true}, {"formula": "CaAg6In6", "space_group": "Immm", "share_of_atoms": 0.25, "formation_energy_eV_per_atom": -0.192, "structure_is_from": "Alexandria"}, {"formula": "CaIn2", "space_group": "P6_3/mmc", "share_of_atoms": 0.173, "formation_energy_eV_per_atom": -0.594, "structure_is_from": "the Materials Project"}], "energy_above_that_mixture_meV_per_atom": 45}, "notes_on_the_results": {"notes": ["The AgIn₂ in the mixture lies 19 meV per atom below a measured form, which is in space group I4/mcm (COD 1509415).", "No lower state came from starting with parallel spins."]}, "run_times": {"relaxation_and_ground_state": ["r²SCAN single point, 5 runs (13 atoms): from 8 s (108 k-points, light settings) to 17 s (320 k-points) on 4 vCPUs (AMD EPYC), summing to 66 s.", "r²SCAN relaxation, 2 runs (13 atoms): 9 s (160 k-points, 5 steps) and 16 s (320 k-points, 4 steps) on 16 vCPUs (AMD EPYC).", "r²SCAN single point with band energies (13 atoms, 160 k-points, bands at 84 k-points): 10 s on 16 vCPUs (AMD EPYC).", "Together these used 14 vCPU-minutes."]}}